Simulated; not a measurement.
{"title": "The binding of H–P pairs in Cu", "host": {"structure": "face-centred cubic", "space_group": "Fm-3m (225)", "sites_in_the_supercell": 108, "its_shortest_side_Å": 10.7}, "method": "Plane-wave PAW DFT in VASP 6.6.1, at 0 K and with no zero-point energy, in one periodic supercell of the ideal crystal. The learned potential PET-MAD proposed starts, and r²SCAN relaxed them. PBEsol and RPBE are single points on those structures, scaled to each one's own volume, and might themselves prefer others. All three share r²SCAN's corrections for a denser k-mesh and for elastic images. Relaxations were at a fixed lattice, at 420 eV on a 2×2×2 shifted mesh. The pairs' began shaken, and any symmetry that they nearly ended with was then made exact. The guests' values are from final single points at 500 eV, on a 4×4×4 shifted mesh, with Gaussian smearing of 0.2 eV extrapolated to none. The denser mesh is 6×6×6 shifted, with r²SCAN's density held, so VASP warns of its stress and forces, which aren't used. The potential relaxed 33 placings of the pair, and r²SCAN 4 of those: the nearest few, and the potential's lowest. So a lower form, or a bound one further apart, can have been missed. Of the forms that the potential's lowest led to, 1 lay over 0.12 eV above r²SCAN's lowest at the relaxations' settings, and went no further. Sites are compared without the correction for images, with a replaced atom going to the bulk. No run with a guest had spin.", "definitions": "A binding energy is the total energy of the two lone guests' cells, less that of the pair's cell and the perfect one, so it's positive where they attract. It's corrected for each cell's elastic energy with its periodic images, by point dipoles in an anisotropic continuum, from r²SCAN's stresses and stiffness in all three methods. Each guest is on the site that r²SCAN found lowest for it alone, of those listed as tried, and may shift in a pair. Only the lowest place of each sort is given, and another, such as a second kind of void, can lie within 0.03 eV. The host lacks only the atoms that the guests replace. No further vacancy, antisite or third guest takes part, and nothing precipitates, though any of those may lie far lower. Spins are collinear, with no spin–orbit coupling. A relaxation volume is that by which the free crystal would swell, and a moment is that in the atom's own sphere. A guest's neighbours are the host's atoms up to 0.35 Å beyond its nearest. A lone guest's offset of under 0.1 Å from its site may only be left from a shaken start.", "lab_check": "Pairs of a substitutional and an interstitial guest missed our mark against measurements. For O with Ti, V and Ta in Nb, r²SCAN binds too weakly by 0.19, 0.14 and 0.24 eV (27, 25 and 80%), so its mean error is 37% of their mean binding, where the mark was 30%. The signs and the order are right. Those measurements (Lauf and Altstetter, Acta Metall. 27, 1979) rest on a model of trapping in alloys of a few per cent. No other host, and no interstitial but O, was checked.", "known_errors": "The cell's size is probably the largest error. Going from 108 to 256 atoms moved r²SCAN's binding energy of the closest pair by 0.004 eV (2%) for Al–Al in Cu and 0.005 (10%) for Cu–Cu in Al, but by 0.08 (48%) for Ti–O in Al, whose greatest fell by 0.06 (60%). So one of under about 0.1 eV may be the cell's, even where the methods agree. Relaxing at the coarser settings can leave 0.02 eV, which is 20% of a weak binding of 0.1 eV. In five cases, denser meshes moved r²SCAN's by up to 0.024 eV (at most 14% of a case's largest), and the other two methods', with the shared correction, by up to 0.04 (at most 42%). In two, a higher cutoff with harder datasets moved them by up to 0.008 eV (5%). Those tests moved a lone guest's relaxation volume by up to 1.3 Å³ (20%). A harder search with the same potential, from another seed, found no lower pair in 6 of 6 cases. All these tests were in Al or Cu, but for one of the self-consistent mesh in Mo. Halving the smearing moves a binding energy by 0.005 eV on average (5% of a weak one), and by up to 0.025. No second code has repeated these values.", "host's_volume_per_atom_Å³": {"r²SCAN": 11.39, "PBEsol": 11.31, "RPBE": 12.41}, "lone_guests_in_r²SCAN": {"H": {"site": "between the sites", "other_sites_tried_eV_above_it": {"off-centre in a vacancy of Cu": 0.87}, "neighbours_Å": "6 Cu at 1.83", "Bader_charge": -0.28, "relaxation_volume_Å³": 2.7, "principal_elastic_dipoles_eV": [2.7, 2.7, 2.7]}, "P": {"site": "in place of Cu", "other_sites_tried_eV_above_it": {"between the sites": 2.35}, "neighbours_Å": "12 Cu at 2.53", "off_its_site_Å": 0.0, "Bader_charge": -0.57, "relaxation_volume_Å³": 1.1, "principal_elastic_dipoles_eV": [1.2, 1.2, 1.2]}}, "pairs": [{"distance_Å": 2.39, "binding_energy_eV": {"r²SCAN": -0.303, "PBEsol": -0.302, "RPBE": -0.196}, "of_which_the_corrections_eV": {"for_images": 0.007, "to_the_densest_mesh": 0.022}, "r²SCAN": {"shared_neighbours": 0, "change_in_relaxation_volume_Å³": 1.6, "host's_largest_move_Å": 0.13, "H": {"neighbours_Å": "1 Cu at 1.62, 4 Cu at 1.83", "Bader_charge": -0.27}, "P": {"neighbours_Å": "4 Cu at 2.38, 4 Cu at 2.51", "off_its_site_Å": 0.32, "Bader_charge": -0.52}}}, {"distance_Å": 3.16, "binding_energy_eV": {"r²SCAN": -0.013, "PBEsol": -0.022, "RPBE": 0.005}, "of_which_the_corrections_eV": {"for_images": 0.002, "to_the_densest_mesh": 0.017}, "r²SCAN": {"shared_neighbours": 3, "change_in_relaxation_volume_Å³": 0.4, "host's_largest_move_Å": 0.04, "H": {"neighbours_Å": "6 Cu at 1.83", "Bader_charge": -0.29}, "P": {"neighbours_Å": "3 Cu at 2.48, 6 Cu at 2.53, 3 Cu at 2.59", "off_its_site_Å": 0.06, "Bader_charge": -0.58}}}, {"distance_Å": 4.01, "binding_energy_eV": {"r²SCAN": -0.019, "PBEsol": -0.018, "RPBE": -0.007}, "of_which_the_corrections_eV": {"for_images": 0.001, "to_the_densest_mesh": 0.014}, "r²SCAN": {"shared_neighbours": 1, "change_in_relaxation_volume_Å³": 0.1, "host's_largest_move_Å": 0.05, "H": {"neighbours_Å": "1 Cu at 1.82, 4 Cu at 1.83, 1 Cu at 1.85", "Bader_charge": -0.28}, "P": {"neighbours_Å": "1 Cu at 2.50, 4 Cu at 2.52, 4 Cu at 2.53, 1 Cu at 2.54, 2 Cu at 2.55", "off_its_site_Å": 0.02, "Bader_charge": -0.57}}}], "greatest_binding_energy_of_these_eV": {"r²SCAN": -0.013, "PBEsol": -0.018, "RPBE": 0.005}, "the_methods'_agreement": {"the_closest_form": "repels in r²SCAN, PBEsol and RPBE", "each_method's_lowest_form": "is within 0.02 eV of no binding in r²SCAN, PBEsol and RPBE", "methods_that_prefer_another_form_than_r²SCAN's_by_over_0.02_eV": "none"}, "atoms_near_r²SCAN's_lowest_pair_Å": "H 0.00 0.00 0.00; P 1.83 1.83 -1.83; Cu -1.83 0.00 0.00; Cu 0.00 -1.83 0.00; Cu 0.00 0.00 1.83; Cu 0.00 0.00 -1.83; Cu 1.83 0.00 0.00; Cu 0.00 1.83 0.00; Cu 3.58 3.58 -1.79; Cu 3.58 1.79 -3.58; Cu 1.79 3.58 -3.58; Cu 3.58 0.00 -1.79; Cu 3.58 1.79 0.00; Cu 0.00 3.58 -1.79; Cu 1.79 3.58 0.00; Cu 1.79 0.00 -3.58; Cu 0.00 1.79 -3.58; Cu -1.80 -1.80 1.80; Cu -1.80 -1.80 -1.80; Cu -1.80 1.80 1.80; Cu 1.80 -1.80 1.80; Cu -1.82 1.80 -1.80; Cu 1.80 -1.82 -1.80; Cu 1.80 1.80 1.82", "run_times": ["a reference's energy against its size, by r²SCAN in VASP (1 atoms): 138 s on 32 vCPUs (AMD EPYC).", "a reference's energy against its size, by PBEsol in VASP (1 atoms): 50 s on 32 vCPUs (AMD EPYC).", "a reference's energy against its size, by RPBE in VASP (1 atoms): 55 s on 32 vCPUs (AMD EPYC).", "a relaxation by r²SCAN at the quick settings, in VASP, 17 runs (108 to 109 atoms): 539 to 5,994 s each on 32 vCPUs (AMD EPYC, Intel Xeon).", "the strained host, for its stiffness, by r²SCAN in VASP, 6 runs (1 atoms): 391 to 592 s each on 32 vCPUs (AMD EPYC).", "tests of the perfect cell for a distortion and a moment, by r²SCAN in VASP (108 atoms): 4,659 s on 32 vCPUs (AMD EPYC).", "a single point by r²SCAN at the final settings, and on a denser mesh with its density held, in VASP, 9 runs (108 to 109 atoms): 1,331 to 10,628 s each on 32 vCPUs (AMD EPYC, Intel Xeon).", "a search with the learned potential PET-MAD, 8 runs: 32 to 179 s each on 8 vCPUs (AMD EPYC, Intel Xeon).", "a single point by PBEsol at the final settings, in VASP, 6 runs (108 to 109 atoms): 366 to 1,845 s each on 32 vCPUs (AMD EPYC, Intel Xeon).", "a single point by RPBE at the final settings, in VASP, 6 runs (108 to 109 atoms): 449 to 2,397 s each on 32 vCPUs (AMD EPYC, Intel Xeon)."]}